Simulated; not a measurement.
{"formula": "K3Na(SO4)2", "space_group": "P-3m1", "property": "surface energy and band edges", "of": {"face": "(0 0 0 1)", "termination": "half a plane of Na, with K at 1.27 Å beneath it as cut"}, "method": {"name": "r²SCAN on a slab, with HSE06 for the band edges that are marked so", "program": "dft", "known_error": "In our tests on ten faces, ionisation energies were on average 0.4 eV off in HSE06 and 0.8 in r²SCAN, and up to 1.1 and 1.7 too low (MgO), and seven faces' affinities 0.3 and 0.4 eV off on average, and up to 0.9 and 1.2; the surface energy is untested."}, "notes": ["The band edges are the crystal's own, and leave out the face's states in the gap.", "The cut leaves half of one plane on each side, and a face that ends in a whole plane can have very different values.", "The cut breaks 21.6 K–O (3.04 Å) and 10.8 Na–O (2.36 Å) bonds per nm², for the two new faces together.", "The slab is bare and stoichiometric. A learned potential (PET-OMat) chose its cut and starting positions, from which r²SCAN relaxed it, with its middle held. A reconstruction may have been missed.", "The remaining notes are on the crystal's structure and ground state.", "The gap in r²SCAN is typically 20 to 30% too narrow, by our tests."], "caution": "Some of these results are doubtful; see the notes after them.", "values": {"surface_energy_J_per_m2": 0.48, "ionisation_energy_eV": 4.75, "electron_affinity_eV": -1.62, "ionisation_energy_hse06_eV": 5.6, "electron_affinity_hse06_eV": -1.87, "filled_surface_states_above_valence_top_eV": 0.17, "tensile_surface_stress_averaged_over_directions_N_per_m": -0.4, "outer_atoms_move_out_from_slab_middle_A": {"Na": -0.29}}, "structure": {"cell": {"a": 5.661, "c": 7.289}, "sites": [["K", "1a", 0, 0, 0], ["K", "2d", "1/3", "2/3", 0.3257], ["Na", "1b", 0, 0, 0.5], ["S", "2d", "1/3", "2/3", 0.7682], ["O", "2d", "1/3", "2/3", 0.9689], ["O", "6i", 0.191, 0.809, 0.6961]], "relaxed_in": "r²SCAN", "starting_structure": "a measured one from the Crystallography Open Database", "slab": {"atoms": 84, "thickness_A": 21.9, "surface_cell": {"a": 5.66, "b": 9.8, "gamma": 90.0}}}, "ground_state": {"method": "r²SCAN", "program": "dft", "energy_above_hull_meV_per_atom": 0, "magnetic_order": "none"}, "notes_on_the_results": {"notes": ["The slab's lowest empty level lies 2.0 eV below the crystal's conduction band. It isn't counted as a state of the face, since it is bound by under 0.7 eV, if at all, and so probably spreads into the vacuum.", "The gap is wider than any in our tests, so the band edges may be off by more than in those.", "Another cut of this face gives 0.38 J/m²."]}, "run_times": {"this_property": ["The learned potential PET-OMat, first guess at the structure, which DFT may not use (14 atoms): 12 s on 4 vCPUs (AMD EPYC).", "The learned potential PET-OMat, screening and relaxations of candidate slabs, 3 runs (at most 128 atoms): from 3.2 min (1 face) to 14 min (12 faces) on 16 vCPUs (AMD EPYC), summing to 23 min.", "r²SCAN relaxation in a fixed cell, 8 runs (6 k-points, cell with vacuum): from 27 s (56 atoms, 5 steps) to 89 s (140 atoms, 5 steps) on 16 vCPUs (AMD EPYC), summing to 5.9 min.", "r²SCAN single point, 13 runs: from 9 s (28 atoms, 48 k-points) to 63 s (140 atoms, 6 k-points, cell with vacuum) on 16 vCPUs (AMD EPYC), summing to 5.7 min.", "r²SCAN single point, 2 runs: 7 s (14 atoms, 81 k-points) and 17 s (28 atoms, 30 k-points) on 4 vCPUs (AMD EPYC).", "r²SCAN single point with band energies, 4 runs (cell with vacuum): from 68 s (84 atoms, 9 k-points, bands at 17 k-points) to 2.4 min (140 atoms, 6 k-points, bands at 17 k-points) on 16 vCPUs (AMD EPYC), summing to 6.3 min.", "r²SCAN single point with band energies (14 atoms, 36 k-points, bands at 1 k-point): 6 s on 4 vCPUs (AMD EPYC).", "HSE06 single point with band energies (14 atoms, 36 k-points, bands at 2 k-points): 16 s on 16 vCPUs (AMD EPYC).", "HSE06 single point, 4 runs (cell with vacuum): from 59 s (56 atoms, 4 k-points) to 1.9 min (84 atoms, 4 k-points) on 16 vCPUs (AMD EPYC), summing to 6.0 min.", "Together these used 12 vCPU-hours.", "These runs were for 4 cuts of its faces together."]}}